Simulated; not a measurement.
{"material": "amorphous Hf₀.₈Al₀.₂O₁.₉ on SiGe₃", "family": "amorphous insulators on silicon, germanium and other cubic channels", "design": {"channel": "SiGe3", "host": "Hf", "guest": "Al", "share": 0.2, "nitrogen": 0}, "what": "one periodic stack of amorphous Hf₀.₈Al₀.₂O₁.₉ and SiGe₃(001), with two interfaces", "formula": "Al8Hf32Ge64O92Si24", "method": "A stack is periodic, with two abrupt interfaces on SiGe₃(001), and has no native oxide, interlayer, hydrogen or fixed charge. The insulator has just enough extra anions to take the electrons of the faces' cut bonds. The channel is an unstrained, ordered cell of eight atoms, and not a random alloy. The insulator was melted and quenched between the faces by the learned potential PET-MAD, with every mass set to 25 u, under restraints that keep the channel whole, its back bonds free of anions, the anions apart and the film unpolarised. Then r²SCAN relaxed it for up to about eight steps at one k-point, with the channel's inner planes held, and lined up the two sides by the potentials at their atoms. The insulator's edges are medians over 6 cells of the glass alone, which PET-MAD quenched and r²SCAN relaxed. They are from PBE0 with 1/ε∞ of exact exchange, in one snapshot of PET-MAD's zero-point and 300 K vibrations. The channel's edges are HSE06's at r²SCAN's lattice, with the valence edge raised as spin–orbit coupling raises r²SCAN's. The code is our DFT code, but for the channel's lattice and spin–orbit shift and the glass's ε∞, which are VASP's.", "check_against_measurements": {"summary": "This method failed its check, against internal photoemission from one group on 12 channels and photoemission from seven groups on silicon. Between channels, a change in the insulator's conduction edge over the channel's valence edge was 0.68 eV off (root mean square), where 0.5 was allowed and predicting no change gives 0.70. A change of insulator was 0.69 eV off for electrons, against 0.64, and 0.87 for holes, against 0.92. Without silica, both were about twice as far off as predicting no change. Against internal photoemission, the conduction edges of insulators other than silica lay 0.5 eV too low on silicon, on average, and 0.5 eV too high on germanium. Barriers for holes were 0.7 eV too high on average, and Al₂O₃'s and HfO₂'s on silicon 0.9 to 2.3 eV too high. Nine of the alloy channels weren't compared, SiGe among them. The channel's gap, which the barrier for electrons subtracts, is unchecked, as are the density, the permittivity and the bonds.", "properties": {}}, "caveats": ["The potential feels no long-range field, and it sets where the ions near the interface end up, and so the interface's dipole. Melting eight pairs again in r²SCAN moved their mean barriers by up to 0.7 eV, and the standard errors leave that out.", "A stack has a gap if r²SCAN gives it over 0.3 eV at its one k-point. The others are averaged in, and the mean is unsound if they are the majority.", "By our own rule, a cell is partly crystallised if its cations' strongest Bragg peak is over half a perfect crystal's. Glassy ones have 0.15 to 0.4 of it, and some lie between.", "The hybrid's gaps of these glasses can miss those of real films by about 2 eV either way. Silica's is 9.9 eV against a measured 8.9 (Afanas'ev and Stesmans, 2000)."], "this_stack": {"electron_barrier_ev": 2.321, "hole_barrier_ev": 3.251, "r2scan_gap_at_one_k_point_ev": 1.219}, "mean_of_all_stacks": {"electron_barrier_ev": 2.418, "hole_barrier_ev": 3.154, "percent_with_a_gap": 100.0}, "partly_crystallised": false, "strongest_bragg_peak_of_the_cations": 0.197, "mean_atom_of_the_channel_faces": {"bonds_to_insulator_anions": 2.062, "bonds_to_insulator_cations": 0.0, "bonds_along_the_face": 0.0, "share_with_under_four_bonds": 0.0}, "largest_force_left_ev_angstrom": 0.151, "quench_ps": 14.1, "structure_from_learned_potential": {"lattice_angstrom": [[11.229, 0.0, 0.0], [0.0, 11.229, 0.0], [0.0, 0.0, 29.833]], "sites_fractional": [["Ge", 0.9979, 0.0203, 0.4712], ["Ge", 0.273, 0.2849, 0.4683], ["Ge", 0.0069, 0.5221, 0.4682], ["Ge", 0.2185, 0.7361, 0.4742], ["Ge", 0.5184, 0.0241, 0.4621], ["Ge", 0.7247, 0.2442, 0.4627], ["Ge", 0.4822, 0.4988, 0.4671], ["Ge", 0.7811, 0.8018, 0.4799], ["Ge", 0.3708, 0.1341, 0.4208], ["Ge", 0.3638, 0.6352, 0.4235], ["Ge", 0.8743, 0.1333, 0.4204], ["Ge", 0.8652, 0.6416, 0.427], ["Si", 0.127, 0.3877, 0.4224], ["Si", 0.1291, 0.8902, 0.4265], ["Si", 0.6219, 0.3917, 0.4199], ["Si", 0.6372, 0.882, 0.4237], ["Si", 0.2514, 0.0011, 0.3772], ["Si", 0.2505, 0.5043, 0.376], ["Si", 0.7529, 0.0019, 0.3758], ["Si", 0.7539, 0.508, 0.3776], ["Ge", 0.0057, 0.258, 0.3768], ["Ge", 0.0029, 0.7591, 0.3795], ["Ge", 0.5032, 0.2564, 0.3755], ["Ge", 0.5043, 0.7549, 0.3792], ["Ge", 0.1264, 0.1236, 0.3293], ["Ge", 0.3736, 0.3764, 0.3293], ["Ge", 0.1264, 0.6236, 0.3293], ["Ge", 0.3736, 0.8764, 0.3293], ["Ge", 0.6264, 0.1236, 0.3293], ["Ge", 0.8736, 0.3764, 0.3293], ["Ge", 0.6264, 0.6236, 0.3293], ["Ge", 0.8736, 0.8764, 0.3293], ["Ge", 0.0014, 0.9986, 0.2812], ["Ge", 0.2486, 0.2514, 0.2812], ["Ge", 0.0014, 0.4986, 0.2812], ["Ge", 0.2486, 0.7514, 0.2812], ["Ge", 0.5014, 0.9986, 0.2812], ["Ge", 0.7486, 0.2514, 0.2812], ["Ge", 0.5014, 0.4986, 0.2812], ["Ge", 0.7486, 0.7514, 0.2812], ["Ge", 0.3736, 0.1236, 0.2342], ["Ge", 0.3736, 0.6236, 0.2342], ["Ge", 0.8736, 0.1236, 0.2342], ["Ge", 0.8736, 0.6236, 0.2342], ["Si", 0.1264, 0.3764, 0.2342], ["Si", 0.1264, 0.8764, 0.2342], ["Si", 0.6264, 0.3764, 0.2342], ["Si", 0.6264, 0.8764, 0.2342], ["Si", 0.2486, 0.9986, 0.1882], ["Si", 0.2486, 0.4986, 0.1882], ["Si", 0.7486, 0.9986, 0.1882], ["Si", 0.7486, 0.4986, 0.1882], ["Ge", 0.0014, 0.2514, 0.1882], ["Ge", 0.0014, 0.7514, 0.1882], ["Ge", 0.5014, 0.2514, 0.1882], ["Ge", 0.5014, 0.7514, 0.1882], ["Ge", 0.1264, 0.1236, 0.1411], ["Ge", 0.3736, 0.3764, 0.1411], ["Ge", 0.1264, 0.6236, 0.1411], ["Ge", 0.3736, 0.8764, 0.1411], ["Ge", 0.6264, 0.1236, 0.1411], ["Ge", 0.8736, 0.3764, 0.1411], ["Ge", 0.6264, 0.6236, 0.1411], ["Ge", 0.8736, 0.8764, 0.1411], ["Ge", 0.0091, 0.9946, 0.0898], ["Ge", 0.2523, 0.2421, 0.092], ["Ge", 0.0028, 0.4991, 0.0922], ["Ge", 0.2515, 0.7462, 0.0902], ["Ge", 0.5096, 0.9931, 0.0922], ["Ge", 0.754, 0.2457, 0.0898], ["Ge", 0.5093, 0.4952, 0.0909], ["Ge", 0.7563, 0.741, 0.0921], ["Ge", 0.3828, 0.1128, 0.0446], ["Ge", 0.3774, 0.6147, 0.0432], ["Ge", 0.8738, 0.1074, 0.0409], ["Ge", 0.8693, 0.6072, 0.041], ["Si", 0.1272, 0.3698, 0.0472], ["Si", 0.1375, 0.873, 0.0399], ["Si", 0.6453, 0.3825, 0.0418], ["Si", 0.6314, 0.8623, 0.0455], ["Si", 0.2942, 0.9645, 0.9959], ["Si", 0.2789, 0.4586, 0.0026], ["Si", 0.7663, 0.9562, 0.9965], ["Si", 0.7811, 0.459, 0.9783], ["Ge", 0.9868, 0.2592, 0.9967], ["Ge", 0.9905, 0.7568, 0.9966], ["Ge", 0.4987, 0.2617, 0.9997], ["Ge", 0.4975, 0.7502, 0.996], ["O", 0.4576, 0.9669, 0.5108], ["O", 0.4264, 0.1807, 0.8481], ["O", 0.7095, 0.2604, 0.6041], ["O", 0.5658, 0.6826, 0.949], ["Hf", 0.3681, 0.5772, 0.8322], ["O", 0.9368, 0.2486, 0.6786], ["O", 0.5408, 0.6492, 0.8381], ["O", 0.2555, 0.4155, 0.8493], ["O", 0.881, 0.0504, 0.616], ["O", 0.2042, 0.4966, 0.9581], ["O", 0.2671, 0.2304, 0.9032], ["Hf", 0.1668, 0.3849, 0.9105], ["Hf", 0.7003, 0.7091, 0.8194], ["O", 0.0664, 0.67, 0.7245], ["Hf", 0.5413, 0.7846, 0.6579], ["O", 0.6634, 0.4299, 0.6697], ["Al", 0.5422, 0.5708, 0.5727], ["Hf", 0.8262, 0.408, 0.5637], ["O", 0.2379, 0.6196, 0.6118], ["Hf", 0.7172, 0.0326, 0.8042], ["O", 0.1392, 0.3791, 0.5996], ["Hf", 0.4103, 0.1063, 0.9074], ["O", 0.8642, 0.7869, 0.7743], ["O", 0.7315, 0.1846, 0.6879], ["Hf", 0.8735, 0.9644, 0.9083], ["O", 0.2642, 0.0459, 0.9507], ["O", 0.3946, 0.9616, 0.5993], ["O", 0.336, 0.9867, 0.7829], ["O", 0.3628, 0.7842, 0.6599], ["O", 0.719, 0.5931, 0.7676], ["O", 0.1678, 0.3203, 0.7741], ["O", 0.0756, 0.2794, 0.8506], ["O", 0.0196, 0.1027, 0.5207], ["O", 0.2564, 0.7885, 0.7389], ["O", 0.5403, 0.2005, 0.9429], ["O", 0.6588, 0.018, 0.5692], ["O", 0.9067, 0.8974, 0.4849], ["Hf", 0.0811, 0.4514, 0.8132], ["Hf", 0.2717, 0.9163, 0.8353], ["O", 0.4511, 0.3858, 0.6957], ["O", 0.4924, 0.9115, 0.7098], ["Hf", 0.2585, 0.234, 0.8265], ["O", 0.0154, 0.6265, 0.8083], ["O", 0.2778, 0.7286, 0.8285], ["Al", 0.1465, 0.1116, 0.9164], ["O", 0.8541, 0.5576, 0.9494], ["O", 0.4804, 0.7098, 0.5926], ["O", 0.0753, 0.2445, 0.9447], ["O", 0.89, 0.0053, 0.8343], ["Hf", 0.6101, 0.0534, 0.7058], ["Hf", 0.9062, 0.6, 0.7499], ["O", 0.4601, 0.4588, 0.6035], ["O", 0.6869, 0.92, 0.6613], ["O", 0.0318, 0.7177, 0.9412], ["O", 0.8315, 0.6874, 0.6951], ["O", 0.6907, 0.5153, 0.583], ["Hf", 0.5817, 0.5598, 0.9008], ["Hf", 0.0397, 0.9655, 0.6412], ["Al", 0.154, 0.7111, 0.7812], ["Hf", 0.0121, 0.3907, 0.651], ["Al", 0.9511, 0.8591, 0.8177], ["Hf", 0.0959, 0.2168, 0.565], ["O", 0.6637, 0.8808, 0.8269], ["O", 0.8769, 0.8682, 0.9767], ["O", 0.8847, 0.47, 0.6977], ["Al", 0.4971, 0.0258, 0.5622], ["O", 0.4009, 0.9503, 0.88], ["O", 0.6688, 0.432, 0.9418], ["O", 0.6602, 0.3538, 0.7594], ["O", 0.6958, 0.7306, 0.6201], ["O", 0.905, 0.5085, 0.6139], ["Al", 0.3395, 0.9227, 0.7293], ["O", 0.9336, 0.4216, 0.7759], ["O", 0.7549, 0.7948, 0.5372], ["O", 0.7489, 0.9744, 0.7414], ["O", 0.3786, 0.3628, 0.9842], ["O", 0.6617, 0.1628, 0.8483], ["Al", 0.8291, 0.188, 0.6378], ["Hf", 0.5323, 0.3116, 0.6379], ["Hf", 0.3094, 0.777, 0.5909], ["O", 0.5051, 0.1841, 0.57], ["O", 0.3046, 0.5588, 0.6911], ["O", 0.2163, 0.549, 0.7803], ["Hf", 0.7022, 0.2786, 0.9014], ["O", 0.9129, 0.838, 0.6335], ["Hf", 0.3299, 0.0978, 0.6392], ["O", 0.8419, 0.1449, 0.901], ["O", 0.8967, 0.8022, 0.87], ["O", 0.1669, 0.3936, 0.6851], ["O", 0.8552, 0.3329, 0.972], ["Hf", 0.823, 0.3067, 0.7325], ["O", 0.1137, 0.6237, 0.4899], ["O", 0.5365, 0.5667, 0.5146], ["O", 0.7535, 0.6156, 0.8716], ["O", 0.2189, 0.2458, 0.5207], ["O", 0.5844, 0.1189, 0.7681], ["O", 0.2682, 0.7819, 0.5266], ["O", 0.0333, 0.0068, 0.9215], ["O", 0.3947, 0.8697, 0.9784], ["Hf", 0.77, 0.8845, 0.5962], ["O", 0.5874, 0.3813, 0.8615], ["Hf", 0.5774, 0.4962, 0.7292], ["O", 0.9297, 0.4539, 0.5135], ["Hf", 0.2092, 0.7049, 0.6815], ["O", 0.721, 0.9928, 0.947], ["O", 0.8285, 0.348, 0.8638], ["Hf", 0.2869, 0.4515, 0.6327], ["O", 0.1528, 0.1005, 0.6107], ["O", 0.5859, 0.6429, 0.6901], ["O", 0.3912, 0.3788, 0.4847], ["O", 0.6241, 0.1322, 0.4857], ["O", 0.4429, 0.5106, 0.7734], ["Al", 0.6578, 0.1778, 0.5553], ["Hf", 0.914, 0.2087, 0.8439], ["O", 0.1892, 0.0707, 0.8558], ["Hf", 0.8467, 0.8623, 0.7045], ["O", 0.5011, 0.1383, 0.6622], ["Hf", 0.5491, 0.2707, 0.8082], ["O", 0.4102, 0.5392, 0.8946], ["O", 0.3438, 0.2747, 0.6303], ["O", 0.1017, 0.8541, 0.8064], ["O", 0.8453, 0.1876, 0.7815], ["O", 0.0466, 0.4968, 0.8814], ["O", 0.2678, 0.0211, 0.6913], ["O", 0.9956, 0.9535, 0.7036], ["Hf", 0.2956, 0.4167, 0.739], ["O", 0.9353, 0.2811, 0.5942], ["Hf", 0.9316, 0.6309, 0.8976], ["O", 0.3853, 0.2871, 0.7782], ["Hf", 0.7604, 0.5746, 0.6484], ["O", 0.7482, 0.2792, 0.5212], ["O", 0.1588, 0.8364, 0.6289]]}, "structure_after_r2scan": {"lattice_angstrom": [[11.229, 0.0, 0.0], [0.0, 11.229, 0.0], [0.0, 0.0, 29.833]], "sites_fractional": [["Ge", 0.99, 0.0132, 0.472], ["Ge", 0.2689, 0.2821, 0.4696], ["Ge", 0.0056, 0.5195, 0.469], ["Ge", 0.2127, 0.7338, 0.4746], ["Ge", 0.5123, 0.0216, 0.464], ["Ge", 0.7181, 0.2407, 0.4637], ["Ge", 0.4749, 0.4931, 0.468], ["Ge", 0.7777, 0.7977, 0.4793], ["Ge", 0.3675, 0.1325, 0.422], ["Ge", 0.3602, 0.6328, 0.4246], ["Ge", 0.8695, 0.1311, 0.4218], ["Ge", 0.8629, 0.6374, 0.428], ["Si", 0.1251, 0.3854, 0.4237], ["Si", 0.1259, 0.8892, 0.4274], ["Si", 0.618, 0.3897, 0.4213], ["Si", 0.6337, 0.8828, 0.425], ["Si", 0.2494, 0.9995, 0.3772], ["Si", 0.2482, 0.5025, 0.3761], ["Si", 0.7501, 0.0005, 0.3758], ["Si", 0.7513, 0.5053, 0.3777], ["Ge", 0.0037, 0.2558, 0.3772], ["Ge", 0.0007, 0.7572, 0.3797], ["Ge", 0.5007, 0.2541, 0.3758], ["Ge", 0.5025, 0.7529, 0.3794], ["Ge", 0.1264, 0.1236, 0.3293], ["Ge", 0.3736, 0.3764, 0.3293], ["Ge", 0.1264, 0.6236, 0.3293], ["Ge", 0.3736, 0.8764, 0.3293], ["Ge", 0.6264, 0.1236, 0.3293], ["Ge", 0.8736, 0.3764, 0.3293], ["Ge", 0.6264, 0.6236, 0.3293], ["Ge", 0.8736, 0.8764, 0.3293], ["Ge", 0.0014, 0.9986, 0.2812], ["Ge", 0.2486, 0.2514, 0.2812], ["Ge", 0.0014, 0.4986, 0.2812], ["Ge", 0.2486, 0.7514, 0.2812], ["Ge", 0.5014, 0.9986, 0.2812], ["Ge", 0.7486, 0.2514, 0.2812], ["Ge", 0.5014, 0.4986, 0.2812], ["Ge", 0.7486, 0.7514, 0.2812], ["Ge", 0.3736, 0.1236, 0.2342], ["Ge", 0.3736, 0.6236, 0.2342], ["Ge", 0.8736, 0.1236, 0.2342], ["Ge", 0.8736, 0.6236, 0.2342], ["Si", 0.1264, 0.3764, 0.2342], ["Si", 0.1264, 0.8764, 0.2342], ["Si", 0.6264, 0.3764, 0.2342], ["Si", 0.6264, 0.8764, 0.2342], ["Si", 0.2486, 0.9986, 0.1882], ["Si", 0.2486, 0.4986, 0.1882], ["Si", 0.7486, 0.9986, 0.1882], ["Si", 0.7486, 0.4986, 0.1882], ["Ge", 0.0014, 0.2514, 0.1882], ["Ge", 0.0014, 0.7514, 0.1882], ["Ge", 0.5014, 0.2514, 0.1882], ["Ge", 0.5014, 0.7514, 0.1882], ["Ge", 0.1264, 0.1236, 0.1411], ["Ge", 0.3736, 0.3764, 0.1411], ["Ge", 0.1264, 0.6236, 0.1411], ["Ge", 0.3736, 0.8764, 0.1411], ["Ge", 0.6264, 0.1236, 0.1411], ["Ge", 0.8736, 0.3764, 0.1411], ["Ge", 0.6264, 0.6236, 0.1411], ["Ge", 0.8736, 0.8764, 0.1411], ["Ge", 0.0065, 0.9956, 0.0907], ["Ge", 0.2519, 0.2415, 0.0931], ["Ge", 0.0018, 0.4995, 0.0932], ["Ge", 0.2503, 0.7466, 0.0913], ["Ge", 0.5079, 0.993, 0.0932], ["Ge", 0.7517, 0.2473, 0.0905], ["Ge", 0.5067, 0.4951, 0.0913], ["Ge", 0.7561, 0.7401, 0.0928], ["Ge", 0.378, 0.1101, 0.0455], ["Ge", 0.3715, 0.6127, 0.044], ["Ge", 0.8694, 0.1079, 0.0419], ["Ge", 0.8658, 0.6042, 0.0419], ["Si", 0.1242, 0.3681, 0.0494], ["Si", 0.1317, 0.8707, 0.0415], ["Si", 0.6384, 0.3798, 0.0417], ["Si", 0.6268, 0.8596, 0.0472], ["Si", 0.2866, 0.9626, 0.9985], ["Si", 0.272, 0.4561, 0.0043], ["Si", 0.763, 0.9532, 0.9998], ["Si", 0.7684, 0.4622, 0.9816], ["Ge", 0.9811, 0.2624, 1.0], ["Ge", 0.985, 0.7531, 0.9994], ["Ge", 0.4919, 0.2575, 0.0014], ["Ge", 0.4918, 0.7482, 0.9981], ["O", 0.4479, 0.9655, 0.5124], ["O", 0.4122, 0.1808, 0.8499], ["O", 0.6971, 0.2555, 0.6047], ["O", 0.5556, 0.6779, 0.9507], ["Hf", 0.3556, 0.5718, 0.8331], ["O", 0.9237, 0.2438, 0.679], ["O", 0.5258, 0.6459, 0.838], ["O", 0.2429, 0.4101, 0.8511], ["O", 0.867, 0.0452, 0.6169], ["O", 0.1967, 0.4907, 0.9597], ["O", 0.2528, 0.2257, 0.9052], ["Hf", 0.1531, 0.3818, 0.912], ["Hf", 0.6834, 0.705, 0.8184], ["O", 0.0542, 0.6661, 0.7259], ["Hf", 0.5291, 0.7792, 0.6589], ["O", 0.6524, 0.4245, 0.6711], ["Al", 0.5315, 0.5653, 0.5734], ["Hf", 0.8194, 0.407, 0.5634], ["O", 0.2258, 0.6149, 0.6138], ["Hf", 0.704, 0.0296, 0.8045], ["O", 0.1288, 0.3735, 0.6009], ["Hf", 0.3968, 0.1041, 0.9087], ["O", 0.8502, 0.7816, 0.7762], ["O", 0.7184, 0.1795, 0.6882], ["Hf", 0.8622, 0.9651, 0.91], ["O", 0.2529, 0.0421, 0.9534], ["O", 0.3831, 0.957, 0.6012], ["O", 0.3247, 0.9786, 0.7845], ["O", 0.3505, 0.7797, 0.6618], ["O", 0.7063, 0.5857, 0.7678], ["O", 0.1518, 0.3166, 0.7761], ["O", 0.0607, 0.2759, 0.8532], ["O", 0.0081, 0.0943, 0.5227], ["O", 0.2451, 0.782, 0.7401], ["O", 0.5286, 0.1972, 0.944], ["O", 0.6464, 0.0144, 0.5714], ["O", 0.9096, 0.8834, 0.4868], ["Hf", 0.0669, 0.4486, 0.8148], ["Hf", 0.2582, 0.9102, 0.8366], ["O", 0.4376, 0.3785, 0.6964], ["O", 0.4825, 0.9039, 0.7122], ["Hf", 0.2431, 0.2283, 0.8276], ["O", 0.0024, 0.6221, 0.8093], ["O", 0.2648, 0.7236, 0.8302], ["Al", 0.1353, 0.1091, 0.9186], ["O", 0.829, 0.5666, 0.9504], ["O", 0.4675, 0.7023, 0.5947], ["O", 0.0656, 0.243, 0.9478], ["O", 0.8756, 0.0027, 0.8361], ["Hf", 0.5982, 0.0473, 0.706], ["Hf", 0.8929, 0.5944, 0.7508], ["O", 0.4495, 0.4539, 0.6048], ["O", 0.6757, 0.9135, 0.6627], ["O", 0.0224, 0.7085, 0.9445], ["O", 0.8194, 0.6827, 0.696], ["O", 0.6804, 0.5102, 0.5842], ["Hf", 0.5711, 0.5574, 0.9014], ["Hf", 0.0259, 0.9598, 0.6406], ["Al", 0.1413, 0.7071, 0.7816], ["Hf", 0.0006, 0.3852, 0.6515], ["Al", 0.9372, 0.8553, 0.8195], ["Hf", 0.0846, 0.2118, 0.5647], ["O", 0.6538, 0.8775, 0.8282], ["O", 0.8722, 0.8656, 0.9808], ["O", 0.8737, 0.4644, 0.6991], ["Al", 0.4855, 0.0227, 0.5639], ["O", 0.3858, 0.9481, 0.8818], ["O", 0.6584, 0.4276, 0.9428], ["O", 0.6467, 0.3477, 0.7598], ["O", 0.6833, 0.7257, 0.6208], ["O", 0.8943, 0.5045, 0.6155], ["Al", 0.3287, 0.916, 0.7303], ["O", 0.9205, 0.4164, 0.7774], ["O", 0.7465, 0.7923, 0.537], ["O", 0.7383, 0.9697, 0.7424], ["O", 0.3736, 0.3614, 0.9876], ["O", 0.6474, 0.1612, 0.8479], ["Al", 0.8163, 0.1843, 0.6376], ["Hf", 0.5203, 0.3029, 0.6373], ["Hf", 0.2976, 0.7724, 0.5919], ["O", 0.4954, 0.1813, 0.5723], ["O", 0.2918, 0.5528, 0.6928], ["O", 0.2038, 0.5442, 0.7818], ["Hf", 0.6846, 0.2777, 0.9008], ["O", 0.9004, 0.8318, 0.6333], ["Hf", 0.3155, 0.0927, 0.6402], ["O", 0.826, 0.145, 0.9022], ["O", 0.8926, 0.8023, 0.8737], ["O", 0.1541, 0.3879, 0.6864], ["O", 0.8569, 0.345, 0.9771], ["Hf", 0.8098, 0.302, 0.7326], ["O", 0.1091, 0.6221, 0.4922], ["O", 0.5273, 0.5631, 0.5157], ["O", 0.7404, 0.6189, 0.8712], ["O", 0.2098, 0.2383, 0.5215], ["O", 0.5704, 0.1137, 0.7682], ["O", 0.2614, 0.7781, 0.5279], ["O", 0.0195, 0.0084, 0.9252], ["O", 0.3868, 0.8669, 0.982], ["Hf", 0.7576, 0.8791, 0.596], ["O", 0.5723, 0.3792, 0.8616], ["Hf", 0.5625, 0.4889, 0.7291], ["O", 0.929, 0.4511, 0.5153], ["Hf", 0.1968, 0.6993, 0.682], ["O", 0.7144, 0.9903, 0.9509], ["O", 0.8154, 0.3476, 0.8651], ["Hf", 0.2764, 0.4462, 0.6335], ["O", 0.1395, 0.0964, 0.6116], ["O", 0.5723, 0.639, 0.6919], ["O", 0.386, 0.3742, 0.4887], ["O", 0.6171, 0.1311, 0.4893], ["O", 0.4315, 0.4971, 0.7756], ["Al", 0.6474, 0.1741, 0.5547], ["Hf", 0.8985, 0.2081, 0.8448], ["O", 0.176, 0.0657, 0.8579], ["Hf", 0.834, 0.8576, 0.7045], ["O", 0.4876, 0.1322, 0.6634], ["Hf", 0.5325, 0.2666, 0.8074], ["O", 0.3993, 0.5377, 0.8957], ["O", 0.3314, 0.269, 0.6311], ["O", 0.0879, 0.8493, 0.8077], ["O", 0.8314, 0.1846, 0.7823], ["O", 0.0327, 0.4944, 0.8837], ["O", 0.259, 0.0184, 0.6935], ["O", 0.9836, 0.9479, 0.703], ["Hf", 0.2807, 0.4095, 0.7399], ["O", 0.9236, 0.2775, 0.595], ["Hf", 0.9185, 0.6298, 0.8997], ["O", 0.3676, 0.2765, 0.7783], ["Hf", 0.7483, 0.5695, 0.6488], ["O", 0.7427, 0.2773, 0.5224], ["O", 0.1477, 0.8319, 0.63]]}, "definitions": "The barrier for holes is the channel's valence edge less the insulator's, and that for electrons is the insulator's conduction edge less the channel's. By our own rule, the glass's valence edge passes over one filled level for every 20 anions, which in oxides usually puts it 0.2 to 0.7 eV under the highest, and with nitrogen can put it further. Its conduction edge passes over up to as many empty levels that are spread over fewer than ten atoms.", "run_times": ["r²SCAN and HSE06 on the channel's crystal in our DFT code (8 atoms): 227 s on 16 vCPUs (AMD EPYC).", "melt, quench and vibrations of the glass with PET-MAD, 6 runs (116 atoms): 1,861 to 2,797 s each on 4 vCPUs (AMD EPYC).", "r²SCAN relaxation of the glass in our DFT code, 6 runs (116 atoms): 190 to 754 s each on 16 vCPUs (AMD EPYC, Intel Xeon).", "levels of the glass in our DFT code, once with HSE06 and twice with dielectric-dependent PBE0, 6 runs (116 atoms): 586 to 992 s each on 16 vCPUs (AMD EPYC, Intel Xeon).", "melt and quench of the insulator on the channel with PET-MAD, 10 runs (220 atoms): 720 to 1,123 s each on 16 vCPUs (AMD EPYC, Intel Xeon).", "r²SCAN relaxation of the stack in our DFT code, 10 runs (220 atoms): 225 to 613 s each on 16 vCPUs (Intel Xeon)."]}